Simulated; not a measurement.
{"formula": "Ba8Ca3", "space_group": "C2/m", "property": "electric field gradients and quadrupole couplings", "method": {"name": "r²SCAN", "program": "dft", "known_error": "In our tests on 74 crystals, none a known magnet or with a U, 83 quadrupole couplings lay typically 10% from the measured ones, but small ones can be far off, and in four salts with nearly degenerate d orbitals Fe's Mössbauer splittings were mostly 1.6 to 3 times too large."}, "notes": ["The gradients are those of the magnetic state, whose order, uneven filling of the orbitals or slight distortion can give a site a gradient or an asymmetry that the structure's symmetry forbids. An NQR line leaves out the hyperfine field of that order, which would split it."], "caution": "Some of these results are doubtful; see the notes after them.", "structure": {"cell": {"a": 14.825, "b": 6.773, "c": 13.055, "beta": 94.72}, "sites": [["Ba", "4i", 0.0795, 0, 0.6514], ["Ba", "4i", 0.1908, 0, 0.2606], ["Ba", "4i", 0.2723, 0, 0.9156], ["Ba", "4i", 0.3637, 0, 0.5474], ["Ca", "2a", 0, 0, 0], ["Ca", "4i", 0.4626, 0, 0.1658]], "relaxed_in": "r²SCAN", "starting_structure": "a calculated one from the Alexandria database"}, "values": {"sites": null}, "ground_state": {"method": "r²SCAN", "program": "dft", "energy_above_hull_meV_per_atom": 7, "magnetic_order": "antiferromagnetic"}, "notes_on_the_results": {"notes": ["The gradients are for atoms at rest. Vzz is the tensor's principal value of largest size, in 10²¹ V/m², and η its asymmetry. C_Q is the size of eQVzz/h, for ¹³⁷Ba, which has spin 3/2 and Q = +236 mb (Stone, IAEA, INDC(NDS)-0833, 2021). A site's number counts its element's sites in the structure's order. None is given as a value, since a gradient at Ba didn't settle.", "The gradient at Ba1 didn't settle, since its Vzz of about +3.68 changes by 2.83 on a coarser mesh of k-points.", "The gradient at Ba2 didn't settle, since its Vzz of about +3.37 changes by 1.32 on a coarser mesh of k-points.", "At Ba3, Vzz = −5.61 and η = 0.87, so ¹³⁷Ba has C_Q = 32.0 MHz and its NQR line at 17.9 MHz. A coarser mesh of k-points changes it by 14%.", "The gradient at Ba4 didn't settle, since its Vzz of about +3.14 changes by 4.26 on a coarser mesh of k-points.", "Vzz at other sites: Ca1 +0.31, Ca2 +0.60. Vzz at Ca is unsure, since it changes much with the k-points.", "At another element's site that isn't called unsure, a coarser mesh of k-points may change the gradient by up to a quarter, or by 0.04 × 10²¹ V/m² where it is small.", "The remaining notes are on the crystal's structure and ground state.", "DFT often gives a metal weak moments that the real one lacks, so this one's may not be real."]}, "run_times": {"this_property": ["r²SCAN single point with electric field gradients (22 atoms, 150 k-points, spin-polarised): 28 min on 32 vCPUs (AMD EPYC).", "r²SCAN single point with electric field gradients (22 atoms, 80 k-points, spin-polarised): 34 min on 16 vCPUs (AMD EPYC).", "Together these used 24 vCPU-hours."]}}